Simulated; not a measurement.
{"formula": "Zr2RuPdSb2", "space_group": "I-42d", "property": "Pockels effect", "method": {"name": "r²SCAN perturbation theory for χ⁽²⁾, the Raman tensors, the Born charges and the vibrations at Γ, in a clamped cell at 0 K and at low optical frequency", "program": "The DFT code, with our own scripts for combining those by Veithen, Gonze and Ghosez's formula", "known_error": "In our tests on three crystals whose gaps in r²SCAN are under 1.5 eV, CdSe's r was 0.9 times the measured one, GaAs's 1.4 times, and CuCl's had the wrong sign."}, "notes": ["r is in Voigt's notation, with x, y and z along a, b and c. Symmetry gives the entries that aren't listed, and all change sign in the inverted crystal.", "Each largest value is over all polarisations of the light and directions of the field. The field's sense, which isn't given, is the one that makes r positive, and its parts' signs follow that.", "A field E changes the refractive index n by −n³rE/2.", "A direction in square brackets is a lattice vector's.", "The values leave out spin–orbit coupling."], "caution": "The crystal's structure or ground state is in some doubt; see the notes after the results.", "values": {"largest_r_pm_per_V": 0.9, "largest_n3r_pm_per_V": 60.2, "largest_n3r_over_the_permittivity_along_the_field_pm_per_V": 2.42, "of_the_largest_r": {"light_polarised": "along [110]", "field": "along c", "electrons_part_pm_per_V": -0.55, "ions_part_pm_per_V": 1.45, "clamped_permittivity_along_the_field": 24.9, "vibrations_that_give_most": [{"frequency_cm-1": 204, "part_pm_per_V": 1.24, "kinetic_energy": "44% on Zr, 41% on Ru and 13% on Pd"}, {"frequency_cm-1": 115, "part_pm_per_V": 0.27, "kinetic_energy": "63% on Sb, 16% on Zr and 12% on Ru"}]}, "r_pm_per_V": {"r63": 0.9, "r41": 0.49}, "electrons_parts_pm_per_V": {"r63": -0.55, "r41": -0.55}, "ions_parts_pm_per_V": {"r63": 1.45, "r41": 1.04}, "refractive_indices_for_light_polarised": {"across c": 4.066, "along c": 4.09}}, "structure": {"cell": {"a": 6.336, "c": 12.638}, "sites": [["Zr", "8d", 0.2443, 0.25, 0.125], ["Ru", "4a", 0, 0, 0], ["Pd", "4b", 0, 0, 0.5], ["Sb", "8d", 0.7559, 0.25, 0.125]], "relaxed_in": "r²SCAN", "starting_structure": "a calculated one from the Open Quantum Materials Database"}, "ground_state": {"method": "r²SCAN", "program": "dft", "energy_above_hull_meV_per_atom": 0, "magnetic_order": "none"}, "notes_on_the_results": {"notes": ["The electrons' response keeps r²SCAN's own gap, which is about 1.0 eV on its k-mesh, though a mesh can miss the band edges. The cell is clamped, as above its acoustic resonances, so the part that a piezoelectric strain adds is left out.", "The product n³r is largest for about the same light and field as r.", "The ratio of n³r to the clamped permittivity along the field is largest for about the same light and field as r.", "The remaining notes are on the crystal's structure and ground state.", "Without spin–orbit coupling, a narrow gap in r²SCAN of a compound of Sb, Te, Hg or Tl can be too wide as well as too narrow."]}, "run_times": {"this_property": ["r²SCAN DFPT Raman tensors and χ⁽²⁾ with their ground state (12 atoms, 4×4×4 k-mesh, 6×6×6 k-mesh for the density and further k-points of its own for the field's response): 7.4 min on 16 vCPUs (Intel Xeon).", "r²SCAN DFPT Γ-point phonons, permittivity and Born charges with their ground state (12 atoms, 5×5×5 k-mesh, further k-points of its own for the field's response): 1.9 min on 16 vCPUs (Intel Xeon).", "Together these used 2.5 vCPU-hours."]}}